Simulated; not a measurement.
{"formula": "Ag4Al3", "space_group": "C2/m", "property": "Bader charges", "method": {"name": "r²SCAN, with Bader's analysis of the density", "program": "our DFT code", "known_error": "In our tests on over 100 crystals, our DFT code's and VASP's mean charges of an element differed by 0.01 e in the median, and by about 0.3 e at most, in perchlorates, where our DFT code's match a calculation with all the electrons."}, "notes": ["A Bader charge is not an oxidation state: in a salt it's usually smaller, and in an alloy it also counts how the atoms share the space.", "Our own script averages the atoms' charges, and gives any maximum of the density on a bond between two like atoms of a non-metal or metalloid to those atoms.", "Electrons between the atoms, as in an electride, count as an atom's unless the density has a maximum there."], "values": {"mean_charges_e": {"Ag": -0.62, "Al": 0.82}, "mean_basin_volumes_Å3": {"Ag": 19.5, "Al": 12.3}}, "structure": {"cell": {"a": 12.161, "b": 2.884, "c": 7.155, "beta": 113.46}, "sites": [["Ag", "4i", 0.132, 0, 0.4289], ["Ag", "4i", 0.2899, 0, 0.859], ["Al", "2a", 0, 0, 0], ["Al", "4i", 0.4226, 0, 0.2802]], "relaxed_in": "r²SCAN", "starting_structure": "a calculated one from the Alexandria database"}, "ground_state": {"method": "r²SCAN", "program": "our DFT code", "energy_above_hull_meV_per_atom": 22, "magnetic_order": "none"}, "notes_on_the_results": {"notes": ["The remaining notes are on the crystal's structure and ground state.", "Another structure of this formula, one from Alexandria in space group Immm, lies 10 meV per atom below the crystal."]}, "run_times": {"this_property": ["Our DFT code, r²SCAN single point with Bader charges (7 atoms, 875 k-points): 13 s on 16 vCPUs (Intel Xeon)."]}}